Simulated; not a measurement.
{"property": "capture of carriers at a defect's level", "host": "zinc-blende GaP", "formula": "GaP", "space_group": "F-43m", "defect": "Ir on a site of Ga", "symbol": "Ir_Ga", "level": "(+2/+1)", "series": ["Capture at the levels of Ir_Ga in zinc-blende GaP", "Capture at the (+2/+1) level of Ir_Ga in zinc-blende GaP, alone and with a neighbouring defect", "Capture at the (+2/+1) level of defects on a site of Ga in zinc-blende GaP", "Capture at the (+2/+1) level of Ir on a cation's site, in several hosts"], "method": "Every value is calculated by DFT, and not measured, in our plane-wave PAW DFT code. Each is under its method's name: the screened hybrid HSE06; DD-r²SCAN, which is r²SCAN with a share of 1/ε∞ = 0.107 of unscreened exact exchange; the middle-range hybrid HISS; or plain r²SCAN, whose gap is too narrow. The cell has 216 sites, on r²SCAN's lattice, with one mean-value k-point and smooth cutoffs centred on 330 eV (HSE06 and HISS) and 570 eV (DD-r²SCAN and r²SCAN). Each charge's start came from a search of many sites, shapes and spins in r²SCAN and HSE06. HSE06 relaxed those starts. To find two states that a downhill path joins, one charge's structure is then given the other charge and relaxed. Each method relaxed both states at those spins, and followed each along the line through the minima, with closed shells kept unpolarised. Lower electronic states were searched for at both minima's structures, and not at the other points. The points take a looser SCF tolerance than the default, which moved a test's energy by under 0.2 meV. Where the carrier leaves its orbital on the defect, the difference of the two curves is extended as a straight line. Levels have Kumagai and Oba's correction (Phys. Rev. B 89, 195205), and count from that method's own band edges. The ions beyond the cell are added, as a second vibration that a point charge displaces, to the relaxation energies, Huang–Rhys factors, light, barriers and cross-sections. Cross-sections follow Alkauskas, Yan and Van de Walle (Phys. Rev. B 90, 075202), on each method's anharmonic curves. All take HSE06's electron–phonon coupling with the bands within 26 meV of the edge, uncorrected for the cell's charge, and a point charge's Sommerfeld factor at HSE06's harmonic mean mass. That analysis is by our own code. There is no spin–orbit coupling, dispersion term, vibrational entropy or narrowing of the gap by vibrations.", "lab_check": {"result": "This kind missed most of the marks that were set before it was compared with measurements. Only its levels passed. The figures are HSE06's, mostly for Si, Ge and GaN, and no gate oxide or silicon nitride was checked.", "levels": "Passed in HSE06 and DD-r²SCAN, and missed in the other two. 55 of 57 were found, and missed by 0.13 eV on average (10% of the gap), and by up to 0.67. DD-r²SCAN's missed by 0.13, HISS's by 0.18 and r²SCAN's by 0.28. Differences within a host missed by 0.14 eV, which is 90% of their mean size, though those over 0.2 eV had the right sign in 93% of pairs. The only three in oxides (Ga₂O₃ and ZnO) were all about 0.4 eV too shallow (34 to 71% of their depth). HSE06's gaps of GaN and AlN are 8% too narrow, and the other hybrids' 5 to 16% too wide. Oxides' gaps may be further off.", "relaxation_energies": "Missed. 20 were too large by 0.17 eV on average (53% of the measured mean), as an offset and not a factor, and the other hybrids' were larger still. In GaN about 0.07 eV of that comes from how the measured ones are defined. Changes within a host were good to 28%, and those over 0.1 eV had the right sign in 96% of pairs. Ten phonon energies were 37% too low, largely as they leave out the ions beyond the cell.", "light": "Missed. All 16 energies were too low, by 0.45 eV on average (17%; DD-r²SCAN's missed by 12% and HISS's by 11%) and by up to 1.3 in ZnO, though changes over 0.2 eV within a host all had the right sign. Ten widths in GaN were within 11% on average, but their order was unreliable.", "cross_sections": "Missed badly. 30 of 44 got a value. The 16 that release under three times their relaxation energy were off by a median factor of 10, and by up to 10⁵. The other 14 were off by a median factor of about 6,000, and by up to 10¹⁰ or more, nearly all too low, as were all 7 at attractive centres.", "barriers": "Missed. The cross-sections' own had a value for only 11, which missed by 0.02 eV on average, or as much as their size. Of the 16 classical barriers on the curves, 8 were under 0.1 eV, and the rest were 0.12 to 2.3 eV. So a high barrier or a small cross-section here doesn't show that the real capture is slow."}, "known_error": "A random sample, of 69 levels of 25 defects, was repeated in HSE06 in a cell about twice as large, at one k-point. In gaps over 2 eV the levels moved by 0.3% of the gap on average, the relaxation energies by 1.5% of their mean and the barriers by 5% of theirs. In narrower gaps those were 1.3%, 7% and 27%, the last mostly in a few cases. Cross-sections typically moved under twofold, but at worst by over 10⁵ (in Ge). By the later, fuller set of those repeats, about one in nine distances between the minima, and one in seven Huang–Rhys factors, moved by 10% or more. Searching 26 crossings in all coordinates changed their barriers by about 20% of their mean, and lowered 5 by over 0.1 eV. In a small cell, VASP's HSE06 repeated 172 sums of the two relaxation energies to 0.3% of their mean in the wider gaps, and to 0.5% in the narrower. In one more it ended in another electronic state, and was 55% higher. A barrier that rests on an extended curve is rough. Searching 47 defects again, with three times the random moves, found a state that was over 0.1 eV lower at 5 of their 154 stable charges (3%), all in oxides.", "definitions": "Q is the mass-weighted distance along the straight line from the higher charge's minimum (x = 0) to the lower's (x = 1). A charge's relaxation energy is its energy at the other's structure above its own minimum. Its phonon energy is from the cell's curvature along Q about that minimum, and its Huang–Rhys factor counts the phonons in its relaxation. A barrier on the curves is the least classical energy at which the two states meet, with the carrier at its band's edge. Tunnelling or a crossing off the line can make a real activation energy far lower, and a repulsive centre's field adds to it. Marcus's is (released − λ)²/4λ, for the mean relaxation energy λ, where the two are within twofold. A capture is inverted if it releases more than the final charge's relaxation energy. Light's energies are vertical ones, between the level and that band's edge. They're given where they lie in the gap and both charges keep the carrier on the defect, and don't show that it glows. A width is at half height, for a Gaussian. It takes one vibration along the line for all those in the cell, and so is narrower than they would give wherever soft and stiff ones both take part. A cross-section is for direct capture by many phonons alone, into one final structure, and is the coefficient over √(3kT/m), with the density-of-states mass. It leaves out capture through excited or hydrogen-like states, other vibrations, Auger capture and light, so a real one can be far larger. The carrier is taken to be in its band, though many oxides trap holes by themselves. A host's atom between the sites, with an empty site beside it, has sometimes just swung aside by about 1 Å, with its bonds whole. A small v is a vacancy.", "notes_with_values_in_HSE06_unless_they_name_another_method": ["Some of these results are doubtful; see the notes after them."], "band_gap_eV": {"HSE06": 2.26, "DD-r²SCAN": 2.35, "HISS": 2.54, "r²SCAN": 1.85}, "level_above_valence_band_eV": {"HSE06": 0.21, "DD-r²SCAN": 0.25, "HISS": 0.24, "r²SCAN": 0.09}, "distance_between_the_minima_u½Å": {"HSE06": 2.16, "DD-r²SCAN": 1.99, "HISS": 2.11, "r²SCAN": 1.92}, "longest_move_of_an_atom_Å": {"HSE06": 0.12, "DD-r²SCAN": 0.12, "HISS": 0.13, "r²SCAN": 0.11}, "part_of_each_relaxation_energy_from_ions_beyond_the_cell_eV": 0.02, "states": [{"charge": 2, "net_spin_μB": 0, "structure_in_HSE06": "One Ir lies on a 4-fold site of Ga, with 4 P at 2.26 Å.", "relaxation_energy_eV": {"HSE06": 0.19, "DD-r²SCAN": 0.17, "HISS": 0.21, "r²SCAN": 0.15}, "phonon_energy_meV": {"HSE06": 17, "DD-r²SCAN": 18, "HISS": 18, "r²SCAN": 17}, "Huang_Rhys_factor": {"HSE06": 10.0, "DD-r²SCAN": 8.9, "HISS": 10.0, "r²SCAN": 8.0}}, {"charge": 1, "net_spin_μB": 1, "structure_in_HSE06": "One Ir lies on a 4-fold site of Ga, with 4 P at 2.27 to 2.30 Å.", "relaxation_energy_eV": {"HSE06": 0.2, "DD-r²SCAN": 0.19, "HISS": 0.22, "r²SCAN": 0.16}, "phonon_energy_meV": {"HSE06": 18, "DD-r²SCAN": 19, "HISS": 20, "r²SCAN": 18}, "Huang_Rhys_factor": {"HSE06": 10.0, "DD-r²SCAN": 9.2, "HISS": 11.0, "r²SCAN": 8.3}}], "electron_capture": {"reaction": "Ir_Ga(+2) + e⁻ → Ir_Ga(+1)", "centre": "attractive", "energy_released_eV": {"HSE06": 2.05, "DD-r²SCAN": 2.11, "HISS": 2.3, "r²SCAN": 1.76}, "barrier_rests_on_an_extended_curve_in": "HSE06, DD-r²SCAN, HISS and r²SCAN", "barrier_on_the_curves_eV": {"HSE06": "over 2.5", "DD-r²SCAN": "over 2.5", "HISS": "over 2.5", "r²SCAN": "over 2.5"}, "Marcus's_barrier_eV": {"HSE06": "over 2.5", "DD-r²SCAN": "over 2.5", "HISS": "over 2.5", "r²SCAN": "over 2.5"}, "emitted_light_eV": {"HSE06": 1.85, "DD-r²SCAN": 1.92, "HISS": 2.08, "r²SCAN": 1.6}, "its_width_at_0_K_eV": {"HSE06": 0.16, "DD-r²SCAN": 0.15, "HISS": 0.17, "r²SCAN": 0.14}, "absorbed_light_that_frees_the_carrier_eV": {"HSE06": 2.24, "DD-r²SCAN": 2.28, "HISS": 2.51}, "doubts_on_the_cross_section": "In HSE06 the capture releases over three times its relaxation energy, where one vibration gives far too little, and other routes usually take over. An attractive centre often captures much faster through its hydrogen-like states.", "direct_multiphonon_cross_section_at_300_K_cm²": {"HSE06": "under 1e-24", "DD-r²SCAN": "under 1e-24", "HISS": "under 1e-24", "r²SCAN": "under 1e-24"}, "in_HSE06": {"coupling_eV_per_u½Å": 0.011, "coupling_taken_at": "Ir_Ga(+1)", "Sommerfeld_factor_at_300_K": 16.0}}, "hole_capture": {"reaction": "Ir_Ga(+1) + h⁺ → Ir_Ga(+2)", "centre": "repulsive", "energy_released_eV": {"HSE06": 0.21, "DD-r²SCAN": 0.25, "HISS": 0.24, "r²SCAN": 0.09}, "barrier_on_the_curves_eV": {"HSE06": 0.0, "DD-r²SCAN": 0.01, "HISS": 0.0, "r²SCAN": 0.01}, "Marcus's_barrier_eV": {"HSE06": 0.0, "DD-r²SCAN": 0.01, "HISS": 0.0, "r²SCAN": 0.01}, "emitted_light_eV": {"DD-r²SCAN": 0.07}, "absorbed_light_that_frees_the_carrier_eV": {"HSE06": 0.41, "DD-r²SCAN": 0.43, "HISS": 0.46, "r²SCAN": 0.25}, "direct_multiphonon_cross_section_at_300_K_cm²": {"HSE06": 1.2e-15, "DD-r²SCAN": 9.9e-16, "HISS": 1.1e-15, "r²SCAN": 4.6e-16}, "its_range_among_the_hybrids_in_decades": 0.1, "in_HSE06": {"coupling_eV_per_u½Å": 0.021, "coupling_taken_at": "Ir_Ga(+2)", "Sommerfeld_factor_at_300_K": 0.043, "coefficient_at_300_K_cm³_per_s": 1.7e-08, "cross_section_cm²": {"150 K": 6.3e-16, "450 K": 1.4e-15}, "its_activation_energy_near_300_K_eV": 0.02}}, "agreement_between_methods": {"the_level_lies": {"in the gap's lower half": "HSE06, DD-r²SCAN, HISS and r²SCAN"}, "the_lower_barrier_on_the_curves_is": {"the hole's": "HSE06, DD-r²SCAN, HISS and r²SCAN"}, "the_electron's_capture_is": {"inverted": "HSE06, DD-r²SCAN, HISS and r²SCAN"}, "the_hole's_capture_is": {"inverted": "HSE06, DD-r²SCAN and HISS", "not inverted": "r²SCAN"}, "range_of_λ_among_the_hybrids_as_percent_of_its_mean": 17}, "atoms_in_HSE06": {"orbital_that_takes_the_carrier": "By Löwdin's projections at x = 0.5 and one k-point, which can make like atoms differ, it has 29% on Ir1 (mostly d) and 25% on P1 (mostly p), and 5% on the half of the atoms that is furthest from the defect.", "bonds_and_near_distances_that_change_most_Å_from_+2_to_+1": ["Ga5–P1 2.437 → 2.387", "Ga3–P3 2.433 → 2.385", "Ga4–P1 2.437 → 2.389", "Ga6–P1 2.436 → 2.390", "Ga2–P2 2.433 → 2.387", "Ga1–P4 2.433 → 2.387"], "columns": "atom | place at x = 0, in Å from the defect's middle | move to x = 1, in Å | moments at x = 0 and 1, in μB | Bader charges likewise", "nearest_atoms": ["Ir1 | 0.00 0.00 0.00 | -0.05 0.05 -0.05 | 0.00 0.38 | -0.26 -0.22", "P1 | -1.30 1.30 -1.30 | -0.07 0.07 -0.07 | 0.00 0.15 | -0.53 -0.71", "P2 | 1.30 1.33 1.30 | 0.01 -0.07 0.01 | 0.00 0.05 | -0.55 -0.56", "P3 | 1.30 -1.30 -1.33 | 0.01 -0.01 0.07 | 0.00 0.05 | -0.55 -0.56", "P4 | -1.33 -1.30 1.30 | 0.07 -0.01 0.01 | 0.00 0.05 | -0.55 -0.56", "Ga1 | 0.03 -2.73 2.73 | 0.00 0.00 0.00 | 0.00 0.03 | 0.95 0.95", "Ga2 | 2.73 -0.03 2.73 | 0.00 0.00 0.00 | 0.00 0.03 | 0.95 0.95", "Ga3 | 2.73 -2.73 0.03 | 0.01 -0.01 0.00 | 0.00 0.03 | 0.95 0.95", "Ga4 | -2.74 -0.03 -2.74 | -0.01 0.04 -0.01 | 0.00 0.01 | 0.95 0.96", "Ga5 | -2.74 2.74 0.04 | -0.02 0.02 -0.04 | 0.00 0.01 | 0.95 0.96", "Ga6 | 0.04 2.74 -2.74 | -0.04 0.01 -0.01 | 0.00 0.01 | 0.95 0.96"]}, "curves_in_HSE06": {"columns": "x | Q in u½Å | the cell's energy in eV above its own minimum, of Ir_Ga(+2) | of Ir_Ga(+1). Brackets mark a point that the curve leaves out, as one charge's electrons are changing their state there or before it, and a dash one that wasn't obtained.", "points": ["-4.03 | -8.72 | 2.585 | –", "-2.93 | -6.35 | 1.394 | –", "-1.92 | -4.15 | 0.599 | –", "-0.93 | -2.01 | 0.141 | –", "0.00 | 0.00 | 0.000 | 0.176", "0.25 | 0.54 | 0.010 | 0.100", "0.50 | 1.08 | 0.041 | 0.044", "0.75 | 1.62 | 0.091 | 0.011", "1.00 | 2.16 | 0.162 | 0.000", "1.88 | 4.08 | 0.570 | 0.143", "2.80 | 6.07 | 1.254 | 0.605", "3.73 | 8.08 | (2.128) | 1.402", "4.71 | 10.20 | – | 2.598"]}, "host_crystal": {"primitive_cell_Å": ["2.7260 -2.7260 0.0000", "-2.7260 0.0000 -2.7260", "2.7260 2.7260 0.0000"], "supercell_matrix": [[-3, -6, -3], [-3, 0, 3], [-3, 0, -3]], "nearest_image_Å": 16.4, "means_over_directions_in_r²SCAN": {"optical_permittivity": 9.38, "static_permittivity": 11.4, "mean_longitudinal_optical_phonon_meV": 49}, "masses_of_one_band_and_valley_in_HSE06": {"electron": {"density_of_states": 0.38, "harmonic_mean": 0.3}, "hole": {"density_of_states": 0.66, "harmonic_mean": 0.23}}}, "notes_on_the_results": {"notes_with_values_in_HSE06_unless_they_name_another_method": ["In this host bonds that should be equal can come out slightly unequal. "]}, "run_times": ["HSE06 relaxation and search for lower electronic states in our DFT code, 3 runs (216 atoms): 30 to 36 s each on one H100.", "HSE06 in our DFT code: both charges' relaxations, the points of both curves, and the searches for lower electronic states (216 atoms): 365 s on one H100.", "HSE06 relaxation of the perfect supercell, and band edges in the primitive cell, in our DFT code (216 atoms): 15 s on one H200.", "HSE06 electron–phonon couplings with the band edges in our DFT code (216 atoms): 304 s on one H100.", "DD-r²SCAN in our DFT code: both charges' relaxations, the points of both curves, and the searches for lower electronic states (216 atoms): 728 s on one H100.", "DD-r²SCAN relaxation of the perfect supercell, and band edges in the primitive cell, in our DFT code (216 atoms): 18 s on one H100.", "HISS in our DFT code: both charges' relaxations, the points of both curves, and the searches for lower electronic states (216 atoms): 405 s on one H100.", "HISS relaxation of the perfect supercell, and band edges in the primitive cell, in our DFT code (216 atoms): 50 s on one H200.", "r²SCAN in our DFT code: both charges' relaxations, the points of both curves, and the searches for lower electronic states (216 atoms): 3,132 s on 32 vCPUs (AMD EPYC 9755).", "r²SCAN relaxation of the perfect supercell, and band edges in the primitive cell, in our DFT code (216 atoms): 66 s on 32 vCPUs (AMD EPYC 9755)."]}